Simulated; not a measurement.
{"material": "Au₂Ga on InGaP₂(001)", "family": "metallic compounds on III–V and II–VI semiconductors", "design": {"semiconductor": "InGaP2", "face": "(001)", "contact": "Au2Ga"}, "name": "Au₂Ga on InGaP₂(001)", "semiconductor": "InGaP2", "semiconductor_face": "(001)", "contact": "Au2Ga", "contact_structure": "relaxed from COD 1510410", "contact_space_group": "Cmc2_1", "spin": "none, so any magnetic order is left out", "terminating_element": null, "segregated_element": null, "method": "Periodic cells of alternating semiconductor and contact, each with two interfaces and its own orientation of the contact, which takes the strain. The learned potential PET-MAD chose each cell's endings and arrangement. Our DFT code then relaxed all but the semiconductor's middle in r²SCAN (PAW, 480 eV). A barrier joins r²SCAN's Fermi level to the bulk's HSE06 band edges through the electrostatic potential in that middle, with spin–orbit coupling in the valence edge. It and the interface energy are means of the cell's two interfaces. The interface energy is against the bulk semiconductor and the strained contact, whose strain energy is the learned potential's, at the chemical potentials given, which are in the middle of any range that is left free, and against the pure element for any added atoms. That with no reservoir has each cell at the potentials that favour it least, of those that the two crystals allow with the difference between the two mixed elements held as given. A relaxation has settled once its forces are under 0.12 eV/Å and the next step promises under 0.03 eV, or once they are under 0.35 eV/Å and two steps have gained under 0.03 eV.", "check_against_measurements": {"summary": "This method failed its comparison with measurements on such contacts. Against 47 published barriers of cleanly laid contacts on III–V crystals, nearly all pure metals and two on an antimony-covered face, it was 0.30 eV off (root mean square), and 0.19 eV too low on average. The difference between two contacts on one crystal was 0.22 eV off, which is worse than the 0.17 eV of predicting none, though the difference between two semiconductors under one metal did beat that. These compounds, the ordered alloys and interface energies are unchecked. So these values are this method's, and aren't known to be a real contact's.", "properties": {}}, "notes": ["every interface is clean and at 0 K; the search lets the outer 3 to 4 Å of each crystal mix, which for a reactive metal can take up most or all of the contact, as that may be only 11 Å thick", "the search is short and can miss the lowest arrangement, and the barriers have no image lowering or band bending", "the k-mesh is shifted to leave out the zone's centre, so states at a band's very edge aren't sampled; a negative barrier means that the Fermi level lies in the band, and its size is rough", "VASP supplied the band edges' small steps from the k-mesh to the true extrema, and the spin–orbit shift", "the two mixed elements' chemical potentials differ as the energies of formation of InP and GaP do, or as nearly as the contact allows", "InGaP₂ is an ordered crystal, which stands for the alloy with equal parts"], "caution": "Some of these results are doubtful; see the notes after them.", "electron_barrier_eV": 1.03, "hole_barrier_eV": 0.7, "hse06_band_gap_eV": 1.73, "interface_energy_J_per_m2": 0.27, "interface_energy_with_no_reservoir_J_per_m2": 0.3, "values_are": "means over the cells", "cells_without_a_result": 0, "barrier_standard_error_eV": 0.1, "barrier_standard_error_is": "from the 0.14 eV by which such a contact's cells usually scatter", "chemical_potentials_against_the_elements_eV": {"In": -0.06, "Ga": -0.35, "P": -0.64, "Au": -0.03}, "cells": [{"contact_face": "(001)", "contact_strains_percent": [-0.2, -6.5], "area_angstrom2": 112.1, "formula": "Au56Ga52In39P56", "electron_barrier_eV": 1.03, "hole_barrier_eV": 0.7, "interface_energy_J_per_m2": 0.24, "k_mesh": [4, 2, 1], "largest_force_eV_per_angstrom": 0.054, "relaxation_settled": true, "thickest_mixed_layer_angstrom": 2.0, "contact_atoms": 80, "contact_atoms_over_3.6_angstrom_from_the_semiconductors": 39, "structure_from_the_learned_potential": {"lattice_angstrom": [[-8.004, 4.002, 0.0], [-4.002, -12.006, 0.0], [-0.446, -1.554, 38.718]], "species": ["Au", "Au", "Au", "Au", "Ga", "Au", "Ga", "Ga", "Ga", "Ga", "Ga", "Au", "Ga", "Au", "Ga", "In", "Au", "Au", "Au", "Au", "Au", "Au", "Au", "Au", "In", "Au", "In", "In", "In", "In", "In", "In", "In", "P", "P", "P", "P", "P", "P", "P", "Ga", "Ga", "Ga", "Ga", "Ga", "Ga", "Ga", "P", "P", "P", "P", "P", "P", "P", "In", "In", "In", "In", "In", "In", "In", "P", "P", "P", "P", "P", "P", "P", "Ga", "Ga", "Ga", "Ga", "Ga", "Ga", "Ga", "P", "P", "P", "P", "P", "P", "P", "In", "In", "In", "In", "In", "In", "In", "P", "P", "P", "P", "P", "P", "P", "Ga", "Ga", "Ga", "Ga", "Ga", "Ga", "Ga", "P", "P", "P", "P", "P", "P", "P", "In", "In", "In", "In", "In", "In", "In", "P", "P", "P", "P", "P", "P", "P", "Ga", "Ga", "Ga", "Ga", "Ga", "Ga", "Ga", "P", "P", "P", "P", "P", "P", "P", "In", "In", "In", "In", "In", "In", "In", "Au", "Au", "Au", "Au", "Au", "Au", "Au", "Au", "In", "In", "Au", "Au", "Ga", "Ga", "Au", "Au", "Au", "Ga", "Ga", "Ga", "Ga", "Ga", "Ga", "Au", "Au", "Au", "Au", "Au", "Au", "Au", "Au", "Au", "Au", "Au", "Au", "Au", "Au", "Au", "Ga", "Ga", "Ga", "Ga", "Ga", "Ga", "Ga", "Ga", "Au", "Au", "Au", "Au", "Au", "Au", "Au", "Au", "Au", "Au", "Au", "Au"], "cartesian_positions_angstrom": [[-8.455, -1.608, -14.944], [-9.507, -4.296, -14.805], [-10.126, -7.084, -14.486], [-6.541, 2.075, -13.806], [-2.691, -4.441, -14.547], [-1.246, -1.745, -14.714], [-3.877, -9.064, -13.998], [-6.61, -5.244, -13.97], [-4.624, 0.383, -14.263], [-6.201, -2.336, -13.821], [-7.753, -7.956, -13.186], [-6.295, -10.213, -13.719], [-4.292, -11.874, -13.304], [-3.739, -1.978, -13.469], [-4.224, -5.979, -12.891], [-8.279, 0.228, -12.804], [-8.44, -5.46, -12.259], [-8.159, -2.567, -12.129], [-2.678, -7.836, -11.97], [-9.892, -7.948, -11.768], [-2.769, -4.064, -11.804], [-5.544, -7.999, -11.867], [-5.686, -4.031, -11.761], [-5.73, 0.005, -11.79], [-3.01, 0.057, -11.63], [-0.439, -0.071, -10.712], [-10.04, -5.835, -9.983], [-10.019, -2.002, -9.96], [-5.986, 2.023, -9.98], [-6.029, -2.003, -9.944], [-5.997, -6.054, -9.938], [-2.044, -2.335, -9.861], [-6.001, -9.663, -9.833], [-3.977, -9.985, -8.322], [-7.992, 1.954, -8.363], [-8.027, -9.969, -8.33], [-8.025, -5.996, -8.375], [-8.022, -1.986, -8.347], [-3.998, -6.013, -8.332], [-4.039, -1.998, -8.318], [-8.022, -7.974, -7.022], [-7.995, -4.001, -7.05], [-7.999, -0.025, -7.001], [-3.984, -7.979, -6.992], [-4.015, -4.006, -7.021], [-3.987, 0.012, -7.034], [0.003, -0.019, -7.047], [-10.015, -8.005, -5.717], [-9.982, -4.004, -5.711], [-2.005, -4.001, -5.712], [-6.009, -8.002, -5.716], [-6.01, -4.005, -5.716], [-5.988, 0.001, -5.715], [-1.99, 0.001, -5.728], [-6.003, 2.001, -4.164], [-10.005, -6.003, -4.164], [-2.001, -6.003, -4.164], [-6.003, -10.005, -4.164], [-6.003, -6.003, -4.164], [-6.003, -2.001, -4.164], [-2.001, -2.001, -4.164], [-8.004, -10.005, -2.616], [-8.004, -6.003, -2.616], [-8.004, -2.001, -2.616], [-4.002, -10.005, -2.616], [-4.002, -6.003, -2.616], [-4.002, -2.001, -2.616], [-8.004, 2.001, -2.616], [-8.004, -8.004, -1.308], [-8.004, -4.002, -1.308], [-8.004, 0.0, -1.308], [-4.002, -8.004, -1.308], [-4.002, -4.002, -1.308], [-4.002, 0.0, -1.308], [0.0, 0.0, -1.308], [-10.005, -8.004, 0.0], [-10.005, -4.002, 0.0], [-2.001, -4.002, 0.0], [-6.003, -8.004, 0.0], [-6.003, -4.002, 0.0], [-6.003, 0.0, 0.0], [-2.001, 0.0, 0.0], [-6.003, 2.001, 1.549], [-10.005, -6.003, 1.549], [-2.001, -6.003, 1.549], [-6.003, -10.005, 1.549], [-6.003, -6.003, 1.549], [-6.003, -2.001, 1.549], [-2.001, -2.001, 1.549], [-8.004, -10.005, 3.098], [-8.004, -6.003, 3.098], [-8.004, -2.001, 3.098], [-4.002, -10.005, 3.098], [-4.002, -6.003, 3.098], [-4.002, -2.001, 3.098], [-8.004, 2.001, 3.098], [-8.004, -8.004, 4.406], [-8.004, -4.002, 4.406], [-8.004, 0.0, 4.406], [-4.002, -8.004, 4.406], [-4.002, -4.002, 4.406], [-4.002, 0.0, 4.406], [0.0, 0.0, 4.406], [-10.005, -8.006, 5.709], [-10.006, -4.003, 5.709], [-2.002, -4.01, 5.71], [-6.002, -8.007, 5.712], [-6.001, -4.014, 5.709], [-6.002, -0.014, 5.71], [-2.001, -0.003, 5.716], [-10.008, -6.002, 7.261], [-6.009, 1.995, 7.252], [-2.017, -2.01, 7.264], [-6.004, -2.018, 7.263], [-10.0, -2.005, 7.267], [-6.002, -10.003, 7.269], [-6.001, -6.009, 7.272], [-8.01, 1.98, 8.797], [-4.013, 1.997, 8.804], [-8.011, -6.001, 8.816], [-4.014, -2.026, 8.825], [-3.997, -9.998, 8.821], [-8.0, -2.03, 8.818], [-3.994, -6.009, 8.822], [-8.02, -8.005, 10.109], [-4.025, -0.005, 10.106], [-8.023, 3.985, 10.094], [-7.991, -0.021, 10.106], [-3.976, -7.996, 10.143], [-7.982, -4.02, 10.153], [-3.998, -4.024, 10.154], [-6.005, -7.976, 11.404], [-2.031, -0.036, 11.395], [-6.01, -0.034, 11.439], [-10.038, -8.034, 11.404], [-1.966, -4.047, 11.426], [-5.993, -4.01, 11.482], [-9.972, -3.99, 11.504], [-6.057, -10.004, 12.917], [-6.15, 1.968, 13.004], [-1.987, -2.048, 12.985], [-5.95, -6.016, 13.069], [-10.092, -6.045, 13.013], [-5.964, -1.999, 13.07], [-9.836, -1.967, 13.117], [-3.903, -7.878, 14.212], [-8.03, -6.806, 14.667], [-4.135, -10.517, 14.869], [-3.997, -2.311, 14.872], [-8.068, -9.706, 14.818], [-3.889, -5.193, 14.778], [-8.105, 2.679, 14.869], [-7.841, -1.723, 15.022], [-2.612, 0.03, 15.53], [-7.74, -4.332, 15.698], [-1.604, -3.654, 15.602], [-6.348, 0.703, 15.787], [-6.052, -8.191, 15.657], [-10.027, -8.062, 15.834], [-10.098, -5.5, 16.661], [-5.25, -4.015, 16.882], [-3.864, -7.277, 17.077], [-9.749, -1.824, 16.941], [-8.387, 1.787, 17.422], [-5.545, -1.366, 16.913], [-4.51, -10.433, 17.453], [-4.692, 1.802, 17.51], [-5.879, -6.09, 18.172], [-3.114, -2.273, 17.684], [-6.331, -8.671, 18.174], [-2.706, 0.419, 18.345], [-6.559, 1.176, 19.238], [-7.491, -2.368, 18.265], [-8.252, -5.124, 18.753], [-9.156, -7.832, 18.335], [-9.225, -0.148, 19.037], [-10.198, -2.851, 19.311], [-11.034, -5.634, 19.44], [-7.938, 3.655, 19.118], [-5.076, -1.137, 19.591], [-5.599, -4.021, 19.888], [-6.837, -7.009, 20.474], [-3.886, 2.078, 20.378], [-3.183, -2.97, 20.225], [-4.242, -6.149, 20.662], [-5.108, -8.936, 20.745], [-2.041, 0.034, 20.817], [-6.732, -0.123, 21.582], [-8.11, -3.302, 20.839], [-9.247, -6.253, 21.298], [-6.16, 2.621, 21.471], [-8.727, 1.745, 21.461], [-9.166, -1.087, 21.793], [-10.706, -4.059, 21.841], [-11.625, -7.388, 21.887], [-6.151, -2.459, 22.393], [-7.111, -5.17, 22.639], [-8.032, -8.192, 22.83], [-4.83, 1.064, 23.115], [-3.363, -1.455, 22.404], [-3.99, -4.339, 22.423], [-5.102, -7.369, 23.146], [-6.002, -10.187, 22.765]]}, "structure_relaxed_in_r2scan": {"lattice_angstrom": [[-8.004, 4.002, 0.0], [-4.002, -12.006, 0.0], [-0.446, -1.542, 38.756]], "species": ["Au", "Au", "Au", "Au", "Ga", "Au", "Ga", "Ga", "Ga", "Ga", "Ga", "Au", "Ga", "Au", "Ga", "In", "Au", "Au", "Au", "Au", "Au", "Au", "Au", "Au", "In", "Au", "In", "In", "In", "In", "In", "In", "In", "P", "P", "P", "P", "P", "P", "P", "Ga", "Ga", "Ga", "Ga", "Ga", "Ga", "Ga", "P", "P", "P", "P", "P", "P", "P", "In", "In", "In", "In", "In", "In", "In", "P", "P", "P", "P", "P", "P", "P", "Ga", "Ga", "Ga", "Ga", "Ga", "Ga", "Ga", "P", "P", "P", "P", "P", "P", "P", "In", "In", "In", "In", "In", "In", "In", "P", "P", "P", "P", "P", "P", "P", "Ga", "Ga", "Ga", "Ga", "Ga", "Ga", "Ga", "P", "P", "P", "P", "P", "P", "P", "In", "In", "In", "In", "In", "In", "In", "P", "P", "P", "P", "P", "P", "P", "Ga", "Ga", "Ga", "Ga", "Ga", "Ga", "Ga", "P", "P", "P", "P", "P", "P", "P", "In", "In", "In", "In", "In", "In", "In", "Au", "Au", "Au", "Au", "Au", "Au", "Au", "Au", "In", "In", "Au", "Au", "Ga", "Ga", "Au", "Au", "Au", "Ga", "Ga", "Ga", "Ga", "Ga", "Ga", "Au", "Au", "Au", "Au", "Au", "Au", "Au", "Au", "Au", "Au", "Au", "Au", "Au", "Au", "Au", "Ga", "Ga", "Ga", "Ga", "Ga", "Ga", "Ga", "Ga", "Au", "Au", "Au", "Au", "Au", "Au", "Au", "Au", "Au", "Au", "Au", "Au"], "cartesian_positions_angstrom": [[-8.563, -1.628, -14.835], [-9.634, -4.273, -14.872], [-10.028, -7.071, -14.48], [-6.587, 2.131, -13.893], [-2.742, -4.334, -14.568], [-1.294, -1.731, -14.742], [-3.898, -9.114, -13.964], [-6.558, -5.313, -14.035], [-4.729, 0.37, -14.304], [-6.25, -2.438, -13.878], [-7.8, -8.121, -13.046], [-6.301, -10.23, -13.746], [-4.277, -11.846, -13.362], [-3.808, -1.971, -13.519], [-4.2, -5.962, -12.849], [-8.33, 0.314, -12.832], [-8.444, -5.506, -12.399], [-8.144, -2.484, -12.109], [-2.624, -7.851, -12.006], [-9.965, -7.982, -11.736], [-2.836, -3.992, -11.78], [-5.488, -8.044, -11.846], [-5.774, -4.099, -11.773], [-5.802, -0.003, -11.809], [-3.084, 0.067, -11.676], [-0.522, -0.036, -10.785], [-10.011, -5.854, -10.007], [-10.02, -1.979, -9.982], [-5.962, 1.99, -9.959], [-6.048, -2.062, -9.95], [-5.963, -6.09, -9.913], [-2.002, -2.282, -9.859], [-5.979, -9.69, -9.79], [-3.936, -9.972, -8.306], [-7.966, 1.949, -8.341], [-8.011, -9.982, -8.307], [-8.014, -5.998, -8.378], [-8.031, -1.986, -8.341], [-3.967, -6.013, -8.32], [-4.031, -2.002, -8.343], [-8.017, -7.969, -7.021], [-7.989, -4.004, -7.052], [-7.993, -0.034, -6.992], [-3.973, -7.974, -6.979], [-4.005, -4.002, -7.028], [-3.981, -0.005, -7.033], [0.01, -0.015, -7.045], [-10.01, -8.004, -5.715], [-9.972, -4.004, -5.705], [-2.004, -3.998, -5.712], [-6.006, -7.999, -5.717], [-6.002, -4.002, -5.721], [-5.981, -0.002, -5.713], [-1.984, -0.0, -5.728], [-6.003, 2.001, -4.164], [-10.005, -6.003, -4.164], [-2.001, -6.003, -4.164], [-6.003, -10.005, -4.164], [-6.003, -6.003, -4.164], [-6.003, -2.001, -4.164], [-2.001, -2.001, -4.164], [-8.004, -10.005, -2.616], [-8.004, -6.003, -2.616], [-8.004, -2.001, -2.616], [-4.002, -10.005, -2.616], [-4.002, -6.003, -2.616], [-4.002, -2.001, -2.616], [-8.004, 2.001, -2.616], [-8.004, -8.004, -1.308], [-8.004, -4.002, -1.308], [-8.004, 0.0, -1.308], [-4.002, -8.004, -1.308], [-4.002, -4.002, -1.308], [-4.002, 0.0, -1.308], [0.0, 0.0, -1.308], [-10.005, -8.004, 0.0], [-10.005, -4.002, 0.0], [-2.001, -4.002, 0.0], [-6.003, -8.004, 0.0], [-6.003, -4.002, 0.0], [-6.003, 0.0, 0.0], [-2.001, 0.0, 0.0], [-6.003, 2.001, 1.549], [-10.005, -6.003, 1.549], [-2.001, -6.003, 1.549], [-6.003, -10.005, 1.549], [-6.003, -6.003, 1.549], [-6.003, -2.001, 1.549], [-2.001, -2.001, 1.549], [-8.004, -10.005, 3.098], [-8.004, -6.003, 3.098], [-8.004, -2.001, 3.098], [-4.002, -10.005, 3.098], [-4.002, -6.003, 3.098], [-4.002, -2.001, 3.098], [-8.004, 2.001, 3.098], [-8.004, -8.004, 4.406], [-8.004, -4.002, 4.406], [-8.004, 0.0, 4.406], [-4.002, -8.004, 4.406], [-4.002, -4.002, 4.406], [-4.002, 0.0, 4.406], [0.0, 0.0, 4.406], [-10.006, -8.001, 5.71], [-10.006, -4.004, 5.709], [-2.001, -4.012, 5.714], [-6.003, -8.006, 5.711], [-6.003, -4.013, 5.709], [-6.003, -0.009, 5.714], [-2.002, -0.002, 5.719], [-10.011, -6.0, 7.264], [-6.009, 2.001, 7.253], [-2.019, -2.011, 7.264], [-6.006, -2.018, 7.262], [-10.002, -2.011, 7.272], [-6.002, -10.001, 7.27], [-5.999, -6.01, 7.269], [-8.012, 1.981, 8.796], [-4.012, 2.008, 8.805], [-8.008, -6.003, 8.811], [-4.017, -2.03, 8.823], [-3.999, -9.994, 8.825], [-7.999, -2.041, 8.822], [-3.999, -6.009, 8.823], [-8.022, -7.996, 10.118], [-4.034, -0.004, 10.092], [-8.026, 3.987, 10.095], [-8.009, -0.027, 10.099], [-3.988, -7.995, 10.152], [-7.967, -4.036, 10.161], [-4.006, -4.028, 10.159], [-6.015, -7.963, 11.422], [-2.045, -0.041, 11.378], [-6.022, -0.029, 11.414], [-10.037, -8.026, 11.402], [-1.978, -4.046, 11.424], [-5.988, -4.033, 11.503], [-9.969, -3.994, 11.489], [-6.073, -10.022, 12.893], [-6.17, 1.962, 12.971], [-1.987, -2.04, 12.967], [-5.886, -6.025, 13.13], [-10.173, -6.041, 13.007], [-5.946, -1.988, 13.045], [-9.824, -1.981, 13.101], [-3.856, -7.9, 14.323], [-8.058, -6.787, 14.634], [-4.2, -10.531, 14.864], [-3.991, -2.366, 14.841], [-8.071, -9.733, 14.773], [-3.811, -5.241, 14.86], [-8.099, 2.657, 14.858], [-7.84, -1.728, 14.996], [-2.607, -0.019, 15.565], [-7.699, -4.329, 15.778], [-1.58, -3.644, 15.629], [-6.337, 0.661, 15.698], [-6.086, -8.198, 15.627], [-10.044, -8.077, 15.818], [-10.109, -5.512, 16.599], [-5.198, -4.008, 16.92], [-3.833, -7.339, 17.171], [-9.757, -1.8, 16.967], [-8.302, 1.797, 17.421], [-5.62, -1.399, 16.861], [-4.483, -10.44, 17.452], [-4.697, 1.824, 17.4], [-5.81, -6.064, 18.204], [-3.082, -2.228, 17.653], [-6.301, -8.652, 18.136], [-2.726, 0.47, 18.346], [-6.48, 1.284, 19.235], [-7.543, -2.349, 18.312], [-8.288, -5.131, 18.69], [-9.194, -7.836, 18.31], [-9.202, -0.068, 19.08], [-10.252, -2.697, 19.36], [-11.066, -5.567, 19.442], [-7.996, 3.678, 19.173], [-5.094, -1.096, 19.481], [-5.618, -3.935, 19.918], [-6.936, -6.98, 20.404], [-3.873, 2.132, 20.378], [-3.179, -2.831, 20.195], [-4.356, -6.166, 20.73], [-5.145, -8.892, 20.76], [-2.12, 0.078, 20.856], [-6.655, -0.19, 21.462], [-8.151, -3.348, 20.81], [-9.323, -6.245, 21.265], [-6.184, 2.596, 21.574], [-8.739, 1.753, 21.446], [-9.035, -1.077, 21.88], [-10.641, -3.97, 21.821], [-11.686, -7.415, 21.917], [-6.264, -2.527, 22.485], [-7.24, -5.224, 22.639], [-8.054, -8.145, 22.761], [-4.824, 1.045, 23.112], [-3.376, -1.415, 22.49], [-3.953, -4.259, 22.333], [-4.997, -7.453, 23.237], [-6.015, -10.132, 22.821]]}}, {"contact_face": "(001)", "contact_strains_percent": [-0.2, -6.5], "area_angstrom2": 112.1, "formula": "Au66Ga60In36P56", "electron_barrier_eV": 1.03, "hole_barrier_eV": 0.71, "interface_energy_J_per_m2": 0.3, "k_mesh": [4, 2, 1], "largest_force_eV_per_angstrom": 0.051, "relaxation_settled": true, "thickest_mixed_layer_angstrom": 0.5, "contact_atoms": 98, "contact_atoms_over_3.6_angstrom_from_the_semiconductors": 67, "structure_from_the_learned_potential": {"lattice_angstrom": [[4.002, 8.004, 0.0], [-12.006, 4.002, 0.0], [-2.355, 3.737, 40.674]], "species": ["Au", "Au", "Au", "Au", "Ga", "Ga", "Ga", "Ga", "Ga", "Ga", "Ga", "Ga", "Au", "Au", "Au", "Au", "Au", "Au", "Au", "Au", "Au", "Au", "Au", "In", "In", "In", "In", "In", "In", "In", "P", "P", "P", "P", "P", "P", "P", "Ga", "Ga", "Ga", "Ga", "Ga", "Ga", "Ga", "P", "P", "P", "P", "P", "P", "P", "In", "In", "In", "In", "In", "In", "In", "P", "P", "P", "P", "P", "P", "P", "Ga", "Ga", "Ga", "Ga", "Ga", "Ga", "Ga", "P", "P", "P", "P", "P", "P", "P", "In", "In", "In", "In", "In", "In", "In", "P", "P", "P", "P", "P", "P", "P", "Ga", "Ga", "Ga", "Ga", "Ga", "Ga", "Ga", "P", "P", "P", "P", "P", "P", "P", "In", "In", "In", "In", "In", "In", "In", "P", "P", "P", "P", "P", "P", "P", "Ga", "Ga", "Ga", "Ga", "Ga", "Ga", "Ga", "P", "P", "P", "P", "P", "P", "P", "In", "In", "In", "In", "In", "In", "In", "Au", "Au", "Au", "Au", "Au", "In", "Au", "Au", "Ga", "Ga", "Ga", "Ga", "Ga", "Ga", "Ga", "Ga", "Au", "Au", "Au", "Au", "Au", "Au", "Au", "Au", "Au", "Au", "Au", "Au", "Au", "Au", "Au", "Au", "Ga", "Ga", "Ga", "Ga", "Ga", "Ga", "Ga", "Ga", "Au", "Au", "Au", "Au", "Au", "Au", "Au", "Au", "Au", "Au", "Au", "Au", "Au", "Au", "Au", "Au", "Ga", "Ga", "Ga", "Ga", "Ga", "Ga", "Ga", "Ga", "Au", "Au", "Au", "Au", "Au", "Au", "Au", "Au", "Au", "Au", "Au", "Au"], "cartesian_positions_angstrom": [[-5.272, 7.07, -14.606], [-2.515, 6.294, -14.463], [-8.046, 8.158, -14.173], [0.125, 5.283, -13.907], [-3.513, 8.938, -13.806], [2.471, 6.132, -13.354], [-0.456, 7.742, -13.612], [-3.071, 3.595, -13.543], [-8.634, 5.806, -12.994], [-6.388, 9.922, -13.33], [-5.894, 4.737, -13.562], [-0.096, 2.082, -12.78], [-5.231, 2.295, -12.735], [-3.948, 5.559, -12.067], [-10.194, 4.052, -11.823], [1.504, 3.995, -11.742], [2.982, 7.976, -11.67], [-1.362, 4.049, -11.713], [-5.16, 8.192, -11.862], [-2.374, 7.901, -11.651], [-7.278, 4.143, -11.48], [-7.816, 7.855, -11.311], [0.315, 8.199, -11.187], [1.981, 6.022, -9.947], [-6.026, 2.15, -9.982], [-1.938, 2.073, -9.928], [-9.992, 5.994, -9.892], [-5.96, 6.134, -9.993], [-6.014, 10.056, -9.957], [-2.017, 5.924, -9.829], [-4.01, 2.051, -8.391], [-8.006, 10.016, -8.36], [0.019, 6.005, -8.321], [-4.01, 9.99, -8.36], [-7.968, 6.002, -8.35], [0.016, 2.025, -8.305], [-4.033, 5.992, -8.291], [-8.0, 3.997, -7.044], [-7.997, 8.01, -7.037], [-4.015, 4.002, -7.004], [-4.003, 8.008, -7.022], [0.01, 0.004, -7.028], [0.018, 4.014, -6.997], [-0.004, 8.035, -7.053], [-9.993, 3.994, -5.719], [-9.99, 8.005, -5.707], [-6.017, 3.986, -5.712], [-6.003, 8.009, -5.713], [1.997, 8.011, -5.734], [-1.998, 4.0, -5.71], [-1.996, 8.013, -5.725], [-6.003, 10.005, -4.164], [-10.005, 6.003, -4.164], [-6.003, 2.001, -4.164], [-6.003, 6.003, -4.164], [2.001, 6.003, -4.164], [-2.001, 2.001, -4.164], [-2.001, 6.003, -4.164], [-4.002, 10.005, -2.616], [-8.004, 6.003, -2.616], [-4.002, 2.001, -2.616], [-4.002, 6.003, -2.616], [-8.004, 10.005, -2.616], [0.0, 2.001, -2.616], [0.0, 6.003, -2.616], [-8.004, 4.002, -1.308], [-8.004, 8.004, -1.308], [-4.002, 4.002, -1.308], [-4.002, 8.004, -1.308], [0.0, 0.0, -1.308], [0.0, 4.002, -1.308], [0.0, 8.004, -1.308], [-10.005, 4.002, 0.0], [-10.005, 8.004, 0.0], [-6.003, 4.002, 0.0], [-6.003, 8.004, 0.0], [2.001, 8.004, 0.0], [-2.001, 4.002, 0.0], [-2.001, 8.004, 0.0], [-6.003, 10.005, 1.549], [-10.005, 6.003, 1.549], [-6.003, 2.001, 1.549], [-6.003, 6.003, 1.549], [2.001, 6.003, 1.549], [-2.001, 2.001, 1.549], [-2.001, 6.003, 1.549], [-4.002, 10.005, 3.098], [-8.004, 6.003, 3.098], [-4.002, 2.001, 3.098], [-4.002, 6.003, 3.098], [-8.004, 10.005, 3.098], [0.0, 2.001, 3.098], [0.0, 6.003, 3.098], [-8.004, 4.002, 4.406], [-8.004, 8.004, 4.406], [-4.002, 4.002, 4.406], [-4.002, 8.004, 4.406], [0.0, 0.0, 4.406], [0.0, 4.002, 4.406], [0.0, 8.004, 4.406], [-10.005, 3.979, 5.709], [-10.005, 7.994, 5.715], [-6.008, 3.998, 5.709], [-6.004, 8.004, 5.716], [2.0, 7.996, 5.706], [-1.999, 3.99, 5.71], [-2.007, 8.016, 5.715], [-2.008, 1.99, 7.258], [-2.018, 6.006, 7.248], [-6.008, 2.008, 7.279], [-6.019, 6.001, 7.26], [-10.01, 5.983, 7.259], [2.012, 5.998, 7.257], [-6.0, 10.001, 7.283], [-0.008, 5.992, 8.775], [-3.996, 1.992, 8.819], [-4.021, 6.008, 8.81], [-0.007, 1.979, 8.808], [-8.012, 5.964, 8.816], [-8.004, 9.999, 8.821], [-3.998, 10.016, 8.851], [0.016, 7.983, 10.098], [-7.987, 7.972, 10.092], [-0.015, 3.994, 10.084], [-4.006, 4.01, 10.109], [-3.974, 7.992, 10.132], [4.009, 7.996, 10.137], [-8.007, 4.001, 10.18], [1.996, 3.972, 11.355], [-5.988, 7.991, 11.412], [-1.944, 7.946, 11.43], [2.003, 7.989, 11.438], [-2.015, 4.01, 11.401], [-5.982, 3.996, 11.467], [-10.027, 4.017, 11.512], [1.932, 5.944, 12.95], [-2.09, 2.021, 12.972], [-10.173, 6.063, 13.031], [-5.956, 6.027, 13.041], [-2.057, 9.938, 12.994], [-6.111, 9.978, 13.015], [-1.875, 5.96, 13.053], [-8.089, 6.72, 14.698], [-0.155, 2.356, 14.834], [-4.089, 9.586, 14.85], [-8.118, 9.529, 14.812], [-3.847, 6.761, 14.75], [-7.553, 4.182, 15.258], [0.097, 5.202, 14.821], [-4.012, 1.857, 14.852], [3.871, 7.922, 15.538], [-4.259, 4.326, 15.176], [-6.036, 7.961, 15.711], [-9.87, 7.939, 16.245], [-1.705, 3.97, 16.348], [0.542, 7.56, 15.615], [-1.975, 8.334, 16.128], [-5.754, 10.591, 16.792], [-1.816, 1.459, 17.075], [-10.075, 5.156, 16.433], [-5.752, 2.85, 16.937], [-7.994, 4.039, 18.149], [-0.875, 6.219, 17.53], [2.263, 6.527, 17.162], [-7.504, 8.97, 17.789], [-4.115, 7.792, 17.551], [-6.404, 6.222, 17.676], [-9.071, 6.732, 18.611], [0.229, 3.466, 18.061], [-3.767, 4.954, 17.669], [-5.202, 9.82, 19.33], [-8.001, 11.282, 19.403], [1.052, 8.037, 19.31], [-1.763, 8.634, 18.866], [-6.572, 2.844, 19.958], [-9.833, 4.625, 19.992], [-0.876, 1.696, 19.676], [-3.78, 2.48, 18.661], [-5.355, 7.172, 19.914], [-8.414, 8.625, 20.228], [0.42, 5.446, 19.762], [-2.485, 6.135, 19.736], [-7.2, 5.51, 20.59], [1.269, 3.151, 20.945], [-1.493, 3.868, 20.916], [-4.31, 4.274, 20.473], [-3.402, 8.269, 21.258], [-6.322, 9.101, 21.778], [2.139, 6.379, 21.561], [-0.647, 7.372, 21.485], [-8.477, 3.251, 21.822], [-11.61, 4.516, 21.935], [-2.445, 1.376, 21.951], [-5.266, 2.146, 22.088], [-5.373, 6.398, 22.583], [-8.628, 7.805, 22.753], [0.039, 5.114, 23.319], [-2.685, 5.695, 22.728], [-7.694, 5.337, 23.234], [1.168, 2.63, 23.513], [-1.867, 3.332, 23.7], [-4.605, 4.148, 23.655], [-4.403, 9.029, 23.648], [-7.864, 10.402, 23.478], [1.203, 7.476, 23.824], [-1.733, 8.064, 23.834], [-6.886, 2.972, 24.376], [-9.828, 4.098, 24.22], [-0.706, 1.139, 24.544], [-3.917, 1.733, 24.654], [-6.587, 8.2, 24.736], [2.154, 5.342, 25.162], [-0.84, 6.426, 25.991], [-3.592, 6.933, 25.238], [-6.008, 5.385, 25.528], [-8.956, 6.577, 25.398], [-0.028, 3.614, 25.889], [-3.176, 4.135, 26.017]]}, "structure_relaxed_in_r2scan": {"lattice_angstrom": [[4.002, 8.004, 0.0], [-12.006, 4.002, 0.0], [-2.329, 3.704, 40.655]], "species": ["Au", "Au", "Au", "Au", "Ga", "Ga", "Ga", "Ga", "Ga", "Ga", "Ga", "Ga", "Au", "Au", "Au", "Au", "Au", "Au", "Au", "Au", "Au", "Au", "Au", "In", "In", "In", "In", "In", "In", "In", "P", "P", "P", "P", "P", "P", "P", "Ga", "Ga", "Ga", "Ga", "Ga", "Ga", "Ga", "P", "P", "P", "P", "P", "P", "P", "In", "In", "In", "In", "In", "In", "In", "P", "P", "P", "P", "P", "P", "P", "Ga", "Ga", "Ga", "Ga", "Ga", "Ga", "Ga", "P", "P", "P", "P", "P", "P", "P", "In", "In", "In", "In", "In", "In", "In", "P", "P", "P", "P", "P", "P", "P", "Ga", "Ga", "Ga", "Ga", "Ga", "Ga", "Ga", "P", "P", "P", "P", "P", "P", "P", "In", "In", "In", "In", "In", "In", "In", "P", "P", "P", "P", "P", "P", "P", "Ga", "Ga", "Ga", "Ga", "Ga", "Ga", "Ga", "P", "P", "P", "P", "P", "P", "P", "In", "In", "In", "In", "In", "In", "In", "Au", "Au", "Au", "Au", "Au", "In", "Au", "Au", "Ga", "Ga", "Ga", "Ga", "Ga", "Ga", "Ga", "Ga", "Au", "Au", "Au", "Au", "Au", "Au", "Au", "Au", "Au", "Au", "Au", "Au", "Au", "Au", "Au", "Au", "Ga", "Ga", "Ga", "Ga", "Ga", "Ga", "Ga", "Ga", "Au", "Au", "Au", "Au", "Au", "Au", "Au", "Au", "Au", "Au", "Au", "Au", "Au", "Au", "Au", "Au", "Ga", "Ga", "Ga", "Ga", "Ga", "Ga", "Ga", "Ga", "Au", "Au", "Au", "Au", "Au", "Au", "Au", "Au", "Au", "Au", "Au", "Au"], "cartesian_positions_angstrom": [[-5.243, 7.067, -14.678], [-2.497, 6.303, -14.44], [-7.91, 8.178, -14.199], [0.178, 5.366, -13.852], [-3.492, 8.887, -13.808], [2.564, 6.086, -13.324], [-0.422, 7.802, -13.65], [-3.164, 3.664, -13.622], [-8.528, 5.852, -12.909], [-6.324, 9.989, -13.282], [-5.881, 4.75, -13.613], [-0.164, 2.077, -12.765], [-5.263, 2.237, -12.852], [-3.98, 5.588, -12.075], [-10.176, 4.117, -11.812], [1.507, 3.921, -11.752], [2.949, 7.962, -11.656], [-1.424, 4.108, -11.765], [-5.167, 8.166, -11.896], [-2.342, 7.869, -11.65], [-7.171, 4.088, -11.513], [-7.814, 7.966, -11.295], [0.302, 8.21, -11.166], [2.007, 5.974, -9.976], [-6.049, 2.115, -9.965], [-1.924, 2.095, -9.97], [-10.002, 6.004, -9.849], [-5.961, 6.135, -10.001], [-6.059, 10.068, -9.973], [-2.019, 5.931, -9.786], [-4.002, 2.047, -8.413], [-8.025, 10.011, -8.333], [0.042, 5.984, -8.32], [-4.044, 9.967, -8.362], [-7.956, 5.983, -8.341], [-0.006, 2.009, -8.291], [-4.048, 5.994, -8.274], [-8.006, 3.971, -7.045], [-7.996, 8.0, -7.036], [-4.023, 3.998, -7.006], [-4.016, 8.003, -7.002], [-0.01, -0.006, -7.012], [0.013, 4.001, -6.99], [0.006, 8.031, -7.069], [-10.004, 4.001, -5.721], [-9.988, 8.001, -5.707], [-6.021, 3.988, -5.709], [-6.013, 8.005, -5.703], [1.986, 8.01, -5.718], [-2.008, 4.003, -5.713], [-1.989, 8.01, -5.732], [-6.003, 10.005, -4.164], [-10.005, 6.003, -4.164], [-6.003, 2.001, -4.164], [-6.003, 6.003, -4.164], [2.001, 6.003, -4.164], [-2.001, 2.001, -4.164], [-2.001, 6.003, -4.164], [-4.002, 10.005, -2.616], [-8.004, 6.003, -2.616], [-4.002, 2.001, -2.616], [-4.002, 6.003, -2.616], [-8.004, 10.005, -2.616], [0.0, 2.001, -2.616], [0.0, 6.003, -2.616], [-8.004, 4.002, -1.308], [-8.004, 8.004, -1.308], [-4.002, 4.002, -1.308], [-4.002, 8.004, -1.308], [0.0, 0.0, -1.308], [0.0, 4.002, -1.308], [0.0, 8.004, -1.308], [-10.005, 4.002, 0.0], [-10.005, 8.004, 0.0], [-6.003, 4.002, 0.0], [-6.003, 8.004, 0.0], [2.001, 8.004, 0.0], [-2.001, 4.002, 0.0], [-2.001, 8.004, 0.0], [-6.003, 10.005, 1.549], [-10.005, 6.003, 1.549], [-6.003, 2.001, 1.549], [-6.003, 6.003, 1.549], [2.001, 6.003, 1.549], [-2.001, 2.001, 1.549], [-2.001, 6.003, 1.549], [-4.002, 10.005, 3.098], [-8.004, 6.003, 3.098], [-4.002, 2.001, 3.098], [-4.002, 6.003, 3.098], [-8.004, 10.005, 3.098], [0.0, 2.001, 3.098], [0.0, 6.003, 3.098], [-8.004, 4.002, 4.406], [-8.004, 8.004, 4.406], [-4.002, 4.002, 4.406], [-4.002, 8.004, 4.406], [0.0, 0.0, 4.406], [0.0, 4.002, 4.406], [0.0, 8.004, 4.406], [-10.005, 3.995, 5.718], [-10.003, 7.998, 5.714], [-6.008, 4.0, 5.714], [-6.005, 8.008, 5.719], [2.002, 8.002, 5.714], [-2.001, 4.003, 5.71], [-2.006, 8.013, 5.716], [-2.006, 2.002, 7.259], [-2.011, 6.006, 7.257], [-6.023, 2.007, 7.277], [-6.021, 6.001, 7.262], [-10.016, 5.996, 7.267], [2.015, 5.998, 7.261], [-5.995, 10.004, 7.283], [0.0, 6.001, 8.787], [-4.008, 2.016, 8.806], [-4.018, 6.009, 8.805], [-0.011, 1.99, 8.819], [-8.019, 5.979, 8.824], [-7.999, 9.998, 8.832], [-4.007, 10.016, 8.864], [0.011, 8.005, 10.081], [-8.004, 7.978, 10.117], [-0.021, 4.006, 10.1], [-4.026, 4.018, 10.116], [-3.992, 7.987, 10.138], [4.005, 7.999, 10.145], [-8.021, 4.016, 10.19], [1.982, 4.0, 11.393], [-6.01, 7.99, 11.438], [-1.955, 7.959, 11.402], [1.99, 8.015, 11.422], [-2.031, 4.035, 11.401], [-6.0, 4.006, 11.483], [-10.034, 4.028, 11.52], [1.92, 6.008, 12.959], [-2.134, 2.038, 12.954], [-10.219, 6.072, 13.059], [-5.944, 6.015, 13.066], [-2.053, 9.937, 12.99], [-6.122, 9.988, 13.038], [-1.878, 5.985, 13.044], [-8.125, 6.715, 14.727], [-0.226, 2.367, 14.84], [-4.067, 9.568, 14.837], [-8.144, 9.558, 14.829], [-3.842, 6.773, 14.733], [-7.536, 4.177, 15.248], [0.078, 5.215, 14.795], [-4.031, 1.878, 14.853], [3.875, 7.939, 15.584], [-4.29, 4.346, 15.253], [-6.078, 8.018, 15.687], [-9.814, 8.026, 16.301], [-1.701, 4.024, 16.367], [0.56, 7.58, 15.619], [-1.964, 8.257, 16.133], [-5.732, 10.622, 16.753], [-1.886, 1.504, 17.083], [-10.119, 5.198, 16.509], [-5.754, 2.774, 16.954], [-7.988, 4.035, 18.106], [-0.754, 6.215, 17.517], [2.288, 6.575, 17.198], [-7.463, 9.044, 17.803], [-4.165, 7.839, 17.517], [-6.389, 6.174, 17.541], [-8.984, 6.75, 18.593], [0.288, 3.334, 17.981], [-3.733, 4.919, 17.732], [-5.178, 9.821, 19.362], [-7.96, 11.278, 19.523], [1.086, 8.015, 19.317], [-1.812, 8.514, 18.881], [-6.601, 2.777, 19.917], [-9.76, 4.602, 20.01], [-0.881, 1.726, 19.674], [-3.842, 2.381, 18.703], [-5.276, 7.039, 19.805], [-8.393, 8.662, 20.22], [0.444, 5.393, 19.687], [-2.416, 6.014, 19.741], [-7.21, 5.505, 20.551], [1.33, 3.145, 20.852], [-1.384, 3.927, 21.044], [-4.305, 4.236, 20.48], [-3.463, 8.257, 21.26], [-6.284, 8.992, 21.79], [2.073, 6.375, 21.554], [-0.69, 7.379, 21.415], [-8.472, 3.211, 21.844], [-11.529, 4.617, 21.943], [-2.415, 1.393, 21.876], [-5.295, 2.094, 22.051], [-5.426, 6.338, 22.565], [-8.668, 7.861, 22.762], [-0.064, 5.26, 23.429], [-2.742, 5.772, 22.752], [-7.735, 5.381, 23.224], [1.071, 2.83, 23.478], [-1.878, 3.368, 23.695], [-4.598, 4.088, 23.58], [-4.318, 8.903, 23.729], [-7.83, 10.452, 23.346], [1.292, 7.509, 23.78], [-1.648, 8.024, 23.87], [-6.904, 2.956, 24.339], [-9.798, 4.113, 24.202], [-0.652, 1.197, 24.516], [-3.821, 1.721, 24.578], [-6.595, 8.223, 24.706], [2.177, 5.363, 25.107], [-0.72, 6.518, 26.127], [-3.441, 6.878, 25.396], [-5.93, 5.387, 25.428], [-9.079, 6.589, 25.394], [-0.053, 3.692, 25.931], [-3.218, 4.091, 26.028]]}}], "notes_on_the_results": {"notes": ["in 1 of its 2 cells the two crystals have mixed, so the interface isn't abrupt: the barrier there is that of the mixed layer found, and not of the contact's own crystal and face, and the interface energy includes the heat of that reaction, as far as this thin cell and short search let it go", "the learned potential has this contact's own cell up to 4% from r²SCAN's, so its choice of cells, and the strain energy that the interface energy rests on, are less sure", "along (001) this ordered alloy is a stack of pure planes, and the search tried only three of each face's four endings, so which parent compound's layer meets the contact, and a surplus of up to a plane, may come from that limit or from only a slight preference"]}, "run_times": ["structure search with the learned potential PET-MAD, 2 runs (203 to 218 atoms): 1,116 to 1,502 s each on 16 vCPUs (AMD EPYC).", "r²SCAN relaxation in our DFT code, 2 runs (203 to 218 atoms): 190 to 705 s each on 60 vCPUs (AMD EPYC).", "r²SCAN single point in our DFT code (203 atoms): 542 s on 60 vCPUs (AMD EPYC).", "r²SCAN single point in our DFT code (218 atoms): 225 s on 60 vCPUs (Intel Xeon)."]}